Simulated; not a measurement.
{"film": "TiSi", "face": "TiSi(210)", "precursor": "TiCpCl3", "co_reactants": ["SiH3N(CH3)2"], "abbreviations": {"CpH": "cyclopentadiene, C5H6", "Cp": "cyclopentadienyl, C5H5"}, "about": "A calculated cycle of thermal atomic layer deposition (ALD), in growth on one face of the film itself, so it says nothing of nucleation on another material. Its values are calculated, and use a measurement only where they say so. The precursor and the process may never have been tried, and volatility wasn't calculated. * marks an adsorbed species, (g) a gas and (s) a solid. Formulas show which atoms are joined, and no multiple bonds.", "caveat": "In rev-vdW-DF2's tests of this slab with Cl, CO and an adatom, a finer k-mesh than the energies' moved an energy of adsorption by up to 0.005 eV (0.3%), a wider cell (where the site was the same) by 0.006 eV (0.4%), and more held layers by 0.03 eV (1.6%), where the percentages are of those energies' mean size.", "series": ["Thermal ALD on TiSi(210) with SiH3N(CH3)2, in which the metal's precursor changes", "Thermal ALD on TiSi(210) from TiCpCl3, in which the co-reactant changes", "Thermal ALD from TiCpCl3 and SiH3N(CH3)2, in which the film or its face changes"], "conditions": "TiCpCl3 at 10 Pa for 2 s, then SiH3N(CH3)2 at 100 Pa for 10 s, each followed by 5 s in vacuum.", "method": {"slab": "The slab was cut from the crystal at rev-vdW-DF2's lattice (a = 6.520, b = 3.632, c = 4.994 Å), and is 8.2 Å thick, with its lowest 56% of atoms held and Si outermost. In rev-vdW-DF2 it had the lowest surface energy of 38 endings of 9 low-index faces that aren't polar, each in its smallest cell, at chemical potentials midway between those of the film's equilibria with its two neighbouring solids.", "dft": "Plane-wave PAW DFT in our DFT code. Each adsorbed fragment and each step was calculated alone on a slab about 11 to 14 Å wide. Learned potentials proposed poses and paths, and rev-vdW-DF2 gave the structures and the adsorbates' harmonic vibrations. r²SCAN+rVV10, optB88-vdW and RPBE are single points on those. optB88-vdW is close kin to rev-vdW-DF2, so their agreement shows little. RPBE has no dispersion, and can leave a molecule unbound on those structures, which acts as a false barrier to its landing, so its kinetics means little for bulky precursors.", "network": "The steps were listed by rule: the loss of each ligand, the scissions of small fragments, chosen transfers of H and of ligands, and the ways to volatile products. A step outside that list may be faster. A metal complex or silane that any of our cycles doses is taken only in the pose in which it lands, even where a step makes it on the face. Some have a form that is lower by 0.2 to about 2 eV, so such a step can be far too slow. A larger ligand breaks down only by the one or two routes that a rough search with the learned potential PET-MAD found easiest, and takes H in one order. That choice matters: for one Ru precursor, adding other cycles' carbon fragments cut the growth 7 to 600 times, and the precursor's own deposition thousands of times.", "rates": "Harmonic transition-state theory, on the adsorbates' own modes less a saddle's lowest, with those under 50 cm⁻¹ raised to that, and ideal gases with their full entropy. There's no tunnelling, and equivalent paths count once. Diffusion and a molecule's landing in its adsorbed state are assumed to have no barrier. An atom joins or leaves a solid, with no barrier, as a bare adatom. On a flat face a lone one usually lies well above the solid, so the last ligand may leave more easily at a real step or island. A metal atom can also do so with one of the face's O, as at a kink, and in a further run with one halogen. Either can give etching, which may or may not be real. Where DFT's layers of a compound film's own elements, or of Al or Zn, gather into islands, atoms also pass straight between those and the solids, which can speed etching as well as growth, though a step's values are a lone adatom's. Other atoms first have to leave theirs.", "simulation": "Our own mean-field rate equations, with 15 sites a nm² and nothing fitted to measurements, ran from the clean face for up to 100 cycles. Residues can go on building up for thousands, so even a growth that isn't marked as still changing may later fall, or stop. By-products never return, one with a metal, Si or B but no C or H leaves no faster than its vapour pressure in that functional allows (where it isn't also a reactant, and the calculated solids and 100 Pa of O2 can make it up; RPBE's is often many powers of ten above the others', and can give false etching), and the face keeps its structure. In a cycle, residues stay on top and block the face, and a solid that their chemical potentials favour is only noted. The precursor was also run by itself, on the steps that all its cycles on this face share, and once more with its metal's carbides, nitrides, oxides and phosphides free to grow and one atomic layer of the film within reach. Any carbon of its own can also become graphite, with no barrier, in a third such run, and in no other. In those three its own O, and its N except on a nitride, are crowded as its other fragments are. No other solid has a surface of its own, so the model can miss the growth of an oxide that ends a real window. The cycles ended sooner only where they repeated exactly, or were very slow to integrate. Any others are marked as still changing if their deposit varied by over 5% plus 0.005 atoms a nm² in the last 30, unless they swing. A swing's mean can depend on the time steps. The metal and each calculated compound of the film's two elements can grow, with no barrier to nucleation or to mixing, though a bare metal atom reaches a compound only through its pure solid, and one atomic layer of the earlier film can react in each cycle, or in the whole of a reactant's run by itself. Many windows rest on that depth. Si or B that nothing takes up stays adsorbed, so its dose limits itself by assumption. Bare foreign adatoms that are under 1e-20 a site name no solid, unless the face also holds islands of them, or bare carbon chains.", "crowding": "A fragment's binding weakens as in DFT's layers of it, or of one with the same two or more atoms other than H, and steeply beyond the densest, which a small cell can make too sharp for a large ligand. Any other, and NH3, is raised by the layer's spreading pressure times its van der Waals footprint, and if it's volatile by at most its binding. Any attraction in DFT's layers is left out, unless single atoms gather into islands. A gas with a calculated vapour pressure counts as volatile above 1e-4 Pa, a sharp switch that can itself start or stop the growth. Only this cycle's own layers lend their curves, so another cycle on this face may crowd the same fragment differently. A molecule that may lie on top of the layer takes almost no room, so one that evaporates slowly can pile up past a layer. A metal complex's saddle is raised as its reactants are, and any other by the mean of its two sides. There are no hydrogen bonds between unlike species, so NH3 and H2O are hindered too much. In 5678 of our rev-vdW-DF2 calculations of a fragment or a saddle in a layer of another, made after this rule was chosen, the mean rise was 0.52 eV, and 0.80 eV by this rule, whose mean error was 0.50 eV (77% of the rises' mean size). 40% of those layers were of O, CO, Cl or F, and 75% on pure metals. A full layer can jam, since a step's products need their whole size in it, which can give a false lack of growth. Growth can be very sensitive to those sizes: making one residue 7% smaller cut one cycle's a hundredfold, and giving fragments that differ only in H their own sizes, in place of one, moved some onsets by over 200 K, in several functionals alike. The model also assumes that H crowds only H, that bare metal atoms crowd only each other, that a co-reactant's own O, N, halogen, Si, B, Al or Zn species crowd only each other (but for O beside a halide or oxide precursor), and that all the rest crowd each other. In DFT's layers those groups do crowd each other. The assumption stands in for a real layer's defects and for reactions on top of it, so the groups' amounts can add up to more than a real face holds. One further run has a single group. Where a layer was calculated in two cells, and its lone fragment binds more strongly in the wider one than in the narrower, that gain is left out, as is any smaller repulsion."}, "checks_against_measurements": ["This model missed our pass mark against published processes (70% of each outcome right, and temperatures within 50 K, better than guessing their median and 75% in order). So did an earlier version, whose cases guided its changes. It ran at its own doses, on flat faces, and is fitted to no case, but wasn't built blind to any. Growth counted, self-limited or not, at any temperature that the paper tried, unless one foreign solid stayed favoured. The figures are rev-vdW-DF2's. Its new cases are too few for a pass. Of 6 processes that grew the metal, it grew it in 3, but all of those are just old cases with one more dose. In 6 that grew an oxide or a nitride, it grew no metal, but nothing else either. For 7 precursors, its temperatures of decomposition were a mean 219 K from the published ones (42% of the absolute temperature; +162 K with its sign), or 120 K (23%; +40 K) if their carbon can become graphite, against 85 K for guessing their median. Many of the published ones are only upper bounds, and one is disputed. On the old cases, which are no test of the changes, it grew the metal in 19 of the 24 that did (RPBE in 4, and rev-vdW-DF2 in 2 if every adsorbate crowds every other), and wrongly in 3 of the 11 that didn't. It was off by 78 K (16%; +58 K) in 18 lowest reported temperatures of growth, against 47 K for guessing, and by 267 K (50%; +255 K) in 8 of decomposition, or 126 K (24%; +37 K) with graphite, against 86 K. Temperatures outside 50 to 650 °C count as those ends, and without graphite 9 of the 15 precursors didn't decompose below 650 °C. Most of the processes that grew the metal burn the ligands of Ru, Rh or Ir, and none confirms the model's growth from a chloride, or of a silicide or an aluminide.", "The model also missed our pass mark on published processes for Co, Cu, Ni, Pt, W and four nitrides, with no silicide or aluminide among them. They were listed beforehand, but the model was then changed after runs on closely related cycles, and a few weren't calculated. In rev-vdW-DF2 it grew the metal in 13 of 15 that did (7 if every adsorbate crowds every other, and 4 in RPBE), though two of those were only a Cu precursor's own decomposition. The count stayed at 13 until more of nitrogen's steps were added, which made it 14, but that came after these results had been seen, so the gain is no test. It grew the metal in just 2 of 12 more that had been set aside as poorer tests. It grew a conducting nitride in 2 of 10 that did, and only from 450 °C. Of 28 that gave an oxide, another nitride or nothing, it wrongly grew the conductor in 11 (4 with that crowding), and nothing in 14. With O₂ or O₃ as the only co-reactant, all 12 processes of Co, Cu, Ni and W really gave oxides, but it gave the metal in 7. It was off by a mean 122 K (23% of the absolute temperature; +89 K with its sign) in 11 lowest reported temperatures of growth, most of all on the nitrides, against 79 K for guessing their median. In 11 temperatures of decomposition, many only bounds and none on Cu or Ni, it was off by 264 K (51%; +264 K), or 135 K (26%; +84 K) with graphite, against 66 K. Those figures count as 650 °C the 2 that didn't grow below that, and the 7 that didn't decompose (1 with graphite).", "Against the tabulated enthalpies of 26 whole reactions of 12 precursors (halides, carbonyls and RuO₄), for each molecule of precursor, the mean absolute error was 1.57 eV (47% of the mean size) in rev-vdW-DF2, 1.59 (47%) in r²SCAN+rVV10, 1.94 (57%) in optB88-vdW and 1.76 (52%) in RPBE. Every one was too far uphill in every method, so the methods' spread doesn't show this error. VASP repeated three of them in all but RPBE, and was a further 0.05 to 0.36 eV uphill (2% to 13% of the error). In rev-vdW-DF2, 93 differences between them of over 0.3 eV (5.1 on average) were 15% off, and 95% had the right sign. So rev-vdW-DF2 missed our pass mark (0.5 eV and 15%). For 3 that burn two precursors' ligands, the mean absolute error was 5.53 eV (8.9% of the mean size) in rev-vdW-DF2, 4.46 (7.1%) in r²SCAN+rVV10, 5.67 (9.1%) in optB88-vdW and 4.88 (7.8%) in RPBE. So rev-vdW-DF2 missed our pass mark (the same).", "Against 15 barriers of small molecules on Ru, Rh, Ir and NiAl, derived from measurements (three are those of functionals that match molecular beams, one of them RPBE), the mean absolute error was 0.41 eV (46% of the mean size) in rev-vdW-DF2, 0.50 (55%) in r²SCAN+rVV10, 0.35 (39%) in optB88-vdW and 0.16 (18%) in RPBE. On average rev-vdW-DF2 put the 7 from the gas 0.56 eV (77%) too low, the 5 splittings on the surface 0.29 eV (31%) too low and the 3 recombinations 0.28 eV (22%) too high. In rev-vdW-DF2, 29 differences between them of over 0.2 eV (0.87 on average) were 58% off, and 86% had the right sign. So rev-vdW-DF2 missed our pass mark (0.2 eV and 25%, with differences under 50% off and 85% right in sign). RPBE met it. Trends between faces are barely tested. No measured case had a halogen, a precursor or a large ligand, or was on Mo or a silicide.", "Against 9 binding energies of H, O and small molecules on Ru, Rh and Ir, derived from measurements, the mean absolute error was 0.33 eV (29% of the mean size) in rev-vdW-DF2, 0.49 (43%) in r²SCAN+rVV10, 0.33 (29%) in optB88-vdW and 0.29 (25%) in RPBE. In rev-vdW-DF2, all of them were too strong. RPBE's error is mostly that of NH₃ and two alkanes, which it binds too weakly or not at all. In rev-vdW-DF2, 7 differences between them of over 0.2 eV (0.61 on average) were 25% off, and 100% had the right sign. So rev-vdW-DF2 missed our pass mark (0.2 eV and 25%, with differences under 50% off and 85% right in sign). Trends between faces are barely tested. No measured case had a halogen, a precursor or a large ligand, or was on Mo or a compound."], "this_network": {"fragments": 102, "steps": {"with a saddle": 147, "with no saddle on their lowest proposed path": 2, "with an estimated top": 5, "dropped, since a fragment of theirs falls apart by itself": 1}, "layers": 19}, "how_steps_are_given": "Each functional's list is the reaction energy and the barrier (electronic, in eV), and log10 of the rate constant per second at 200, 300 and 400 °C. All are for the bare face, and count from reactants that lie apart, so crowding changes them. A rate is the constant times each reactant's coverage, and a landing's is for one site at its dose's pressure. The bonds and the prefactor are rev-vdW-DF2's, and the prefactor goes with the electronic barrier at 300 °C. The lists of fastest steps rank only scissions, chosen transfers and desorption, and not additions or most other reverse steps, which may be faster.", "cycle": {"simulation": "rev-vdW-DF2's at 575 °C", "outcome": "self-limited growth, off the film's composition, with solid C favoured", "its last cycle's balance for each Ti atom, to two figures, without traces but with side reactions, which an endless supply of gas can make huge": "1.1 TiCpCl3(g) + 3.5 SiH3N(CH3)2(g) → TiSi2(s) + 0.088 TiCl4(g) + 0.2 HN(CH3)2(g) + 2.5 CH3NCH2(g) + 1.4 SiCl2(g) + 3.1 C2H2(g) + 0.76 HCN(g) + 7.8 H2(g)", "route": "One closed route along that cycle's net flows, for one unit of TiSi2. Others run beside it, so its net reaction needn't be the balance.", "net": {"reaction": "TiCpCl3(g) + 7/2 SiH3N(CH3)2(g) → TiSi2(s) + 7/2 CH3NCH2(g) + 3/2 SiCl2(g) + 5/2 C2H2(g) + 7 H2(g)", "electronic energy, and free energy at 200, 300 and 400 °C with each gas at 1 bar, in eV": {"rev-vdW-DF2": [12.94, 5.35, 4.01, 2.65], "r²SCAN+rVV10": [14.53, 6.94, 5.6, 4.24], "optB88-vdW": [13.26, 5.67, 4.33, 2.97], "RPBE": [11.71, 4.13, 2.79, 1.43]}, "agreement": "The functionals agree on the sign at 300 °C, where they differ by up to 2.81 eV, or 67% of its mean size.", "by_other_methods": {"about": "Enthalpy at 298 K, partly from measurement. The gases and the solid's free atoms are in each method, in Gaussians, with rev-vdW-DF2's vibrations. The atoms condense by their elements' measured enthalpies of sublimation (CRC Handbook, 2000), and a compound forms from its elements in rev-vdW-DF2. It has no spin–orbit coupling, whose lowering of a heavy atom would put deposition further downhill. No rate or simulation uses it. Against the tabulated enthalpies of 12 reductions of gaseous halides and oxides by H₂, the mean absolute error was 0.46 eV (20% of the mean size) in ωB97M-V, 0.55 (23%) in ωB97M(2) and 0.35 (15%) in CCSD(T). So ωB97M-V missed our pass mark (0.5 eV and 15%). On the 26 reactions by which the slabs' methods were checked, the mean absolute error was 0.72 eV (21% of the mean size) in ωB97M-V, 0.85 (25%) in ωB97M(2) and 0.32 (9.4%) in CCSD(T). On the 3 that burn ligands, the mean absolute error was 1.68 eV (2.7% of the mean size) in ωB97M-V, 1.68 (2.7%) in ωB97M(2) and 0.32 (2.1%) in CCSD(T) (on the 1 that gave a value). No scored case had Rh or Ir.", "enthalpy_at_25_°C_eV": {"CCSD(T)": 11.63, "ωB97M-V": 11.47, "ωB97M(2)": 12.01}}}, "doses": [{"dose": "TiCpCl3", "sum": "TiCpCl3(g) + 23/10 Si* → 1/5 Ti5Si4(s) + 3/2 SiCl2(g) + 5/2 C2H2(g)", "steps": [{"step": "TiCpCl3(g) → TiCpCl3*", "rev-vdW-DF2": [-2.08, 0.0, 3.7, 3.7, 3.7], "r²SCAN+rVV10": [-2.08, 0.0, 3.7, 3.7, 3.7], "optB88-vdW": [-2.16, 0.0, 3.7, 3.7, 3.7], "RPBE": [-0.28, 0.0, 0.7, 0.4, 0.2]}, {"step": "TiCpCl3* → TiCpCl2* + Cl*", "rev-vdW-DF2": [-0.51, 0.13, 11.4, 11.6, 11.8], "r²SCAN+rVV10": [-0.51, 0.12, 11.5, 11.7, 11.8], "optB88-vdW": [-0.45, 0.12, 11.5, 11.7, 11.9], "RPBE": [-0.53, 0.03, 12.5, 12.5, 12.5], "bonds_at_the_saddle": "Ti–Cl 3.17 Å", "log10_prefactor": 12.7}, {"step": "TiCpCl2* → TiCpCl* + Cl*", "rev-vdW-DF2": [0.29, 0.46, 8.0, 8.9, 9.5], "r²SCAN+rVV10": [0.32, 0.43, 8.4, 9.2, 9.8], "optB88-vdW": [0.28, 0.46, 8.1, 8.9, 9.5], "RPBE": [0.08, 0.37, 9.1, 9.7, 10.2], "bonds_at_the_saddle": "Ti–Cl 3.73 Å", "log10_prefactor": 13.0}, {"step": "TiCpCl* → Ti(Cp)* + Cl*", "rev-vdW-DF2": [0.98, 1.02, 3.0, 4.9, 6.2], "r²SCAN+rVV10": [0.9, 0.9, 4.2, 6.0, 7.1], "optB88-vdW": [0.95, 0.95, 3.8, 5.6, 6.8], "RPBE": [0.79, 0.79, 5.5, 7.0, 8.1], "bonds_at_the_saddle": "Ti–Cl 3.59 Å", "log10_prefactor": 13.8}, {"step": "Ti(Cp)* → Ti(cyclo[CCHCHCHCH])* + H*", "rev-vdW-DF2": [0.2, 1.0, 3.3, 4.9, 6.0], "r²SCAN+rVV10": [0.4, 1.09, 2.4, 4.1, 5.4], "optB88-vdW": [0.31, 1.05, 2.7, 4.4, 5.6], "RPBE": [0.62, 1.11, 2.1, 3.9, 5.2], "bonds_at_the_saddle": "C–H 1.68 Å", "log10_prefactor": 13.7}, {"step": "Ti(cyclo[CCHCHCHCH])* → Ti* + cyclo[CCHCHCHCH]*", "rev-vdW-DF2": [1.26, 1.66, -5.1, -2.0, 0.2], "r²SCAN+rVV10": [1.23, 1.6, -4.5, -1.5, 0.6], "optB88-vdW": [1.22, 1.61, -4.6, -1.6, 0.5], "RPBE": [1.35, 1.77, -6.2, -2.9, -0.6], "bonds_at_the_saddle": "Ti–C 2.85 Å", "log10_prefactor": 12.6}, {"step": "cyclo[CCHCHCHCH]* → CHCHCHCHC*", "rev-vdW-DF2": [0.34, 1.72, -4.0, -0.9, 1.2], "r²SCAN+rVV10": [0.31, 1.78, -4.6, -1.4, 0.8], "optB88-vdW": [0.35, 1.73, -4.1, -1.0, 1.2], "RPBE": [0.53, 1.82, -5.0, -1.8, 0.5], "bonds_at_the_saddle": "C–C 2.02 Å", "log10_prefactor": 14.2}, {"step": "CHCHCHCHC* → CHCHCHC* + CH*", "rev-vdW-DF2": [0.0, 1.21, 1.0, 3.2, 4.7], "r²SCAN+rVV10": [-0.05, 1.23, 0.8, 3.0, 4.5], "optB88-vdW": [0.01, 1.23, 0.8, 2.9, 4.5], "RPBE": [0.06, 1.28, 0.2, 2.5, 4.1], "bonds_at_the_saddle": "C–C 2.21 Å", "log10_prefactor": 13.8}, {"step": "CHCHCHC* → CHCHC* + CH*", "rev-vdW-DF2": [0.58, 1.67, -3.8, -0.8, 1.3], "r²SCAN+rVV10": [0.54, 1.78, -5.0, -1.8, 0.5], "optB88-vdW": [0.54, 1.62, -3.3, -0.4, 1.7], "RPBE": [0.61, 1.73, -4.4, -1.3, 0.9], "bonds_at_the_saddle": "C–C 2.14 Å", "log10_prefactor": 13.9}, {"step": "CHCHC* → CHC* + CH*", "rev-vdW-DF2": [0.64, 1.4, -0.9, 1.6, 3.3], "r²SCAN+rVV10": [0.58, 1.43, -1.3, 1.3, 3.1], "optB88-vdW": [0.61, 1.38, -0.8, 1.7, 3.4], "RPBE": [0.66, 1.38, -0.8, 1.7, 3.4], "bonds_at_the_saddle": "C–C 2.10 Å", "log10_prefactor": 13.9}, {"step": "Ti* → Ti(s)", "reaction_energy_eV": {"rev-vdW-DF2": -1.12, "r²SCAN+rVV10": -0.99, "optB88-vdW": -1.12, "RPBE": -1.08}}, {"step": "CHC* → C2* + H*", "times": "3/2", "rev-vdW-DF2": [0.46, 1.13, 2.4, 4.3, 5.6], "r²SCAN+rVV10": [0.48, 1.2, 1.7, 3.7, 5.1], "optB88-vdW": [0.48, 1.19, 1.8, 3.8, 5.2], "RPBE": [0.57, 1.21, 1.5, 3.5, 5.0], "bonds_at_the_saddle": "C–H 1.52 Å", "log10_prefactor": 14.2}, {"step": "C2* → 2 C*", "times": "3/2", "note": "Its top isn't a converged saddle, but is held where a learned potential's was.", "rev-vdW-DF2": [0.84, 1.54, -2.5, 0.3, 2.2], "r²SCAN+rVV10": [1.05, 1.76, -4.9, -1.7, 0.6], "optB88-vdW": [0.7, 1.42, -1.2, 1.3, 3.1], "RPBE": [1.04, 1.62, -3.4, -0.4, 1.6], "log10_prefactor": 13.8}, {"step": "CH* + C* → CHC*", "times": "3", "rev-vdW-DF2": [-0.58, 0.5, 8.0, 8.8, 9.5], "r²SCAN+rVV10": [-0.63, 0.67, 6.1, 7.3, 8.2], "optB88-vdW": [-0.47, 0.52, 7.8, 8.7, 9.3], "RPBE": [-0.68, 0.53, 7.6, 8.5, 9.2], "bonds_at_the_saddle": "C–C 2.27 Å", "log10_prefactor": 13.2}, {"step": "CHC* + H* → C2H2*", "times": "5/2", "rev-vdW-DF2": [-0.61, 0.74, 5.6, 7.0, 7.9], "r²SCAN+rVV10": [-0.65, 0.8, 5.0, 6.4, 7.5], "optB88-vdW": [-0.61, 0.77, 5.3, 6.7, 7.7], "RPBE": [-0.71, 0.69, 6.2, 7.4, 8.3], "bonds_at_the_saddle": "C–H 1.56 Å", "log10_prefactor": 13.5}, {"step": "C2H2* → C2H2(g)", "times": "5/2", "rev-vdW-DF2": [2.58, 2.58, -9.7, -5.0, -1.7], "r²SCAN+rVV10": [2.73, 2.73, -11.3, -6.3, -2.9], "optB88-vdW": [2.46, 2.46, -8.4, -4.0, -0.8], "RPBE": [1.79, 1.79, -1.3, 1.9, 4.2], "log10_prefactor": 17.7}, {"step": "1/2 Ti(s) + Si* → 1/2 TiSi2(s)", "times": "2", "reaction_energy_eV": {"rev-vdW-DF2": -1.04, "r²SCAN+rVV10": -1.15, "optB88-vdW": -0.98, "RPBE": -1.05}}, {"step": "5/6 TiSi2(s) → 1/6 Ti5Si4(s) + Si*", "times": "6/5", "reaction_energy_eV": {"rev-vdW-DF2": 0.4, "r²SCAN+rVV10": 0.43, "optB88-vdW": 0.32, "RPBE": 0.41}}, {"step": "Cl* + Si* → SiCl*", "times": "3/2", "rev-vdW-DF2": [0.25, 0.37, 8.4, 9.1, 9.6], "r²SCAN+rVV10": [0.33, 0.5, 7.1, 8.0, 8.7], "optB88-vdW": [0.25, 0.39, 8.2, 9.0, 9.5], "RPBE": [0.32, 0.49, 7.2, 8.1, 8.7], "bonds_at_the_saddle": "Si–Cl 2.63 Å", "log10_prefactor": 12.4}, {"step": "SiCl* + Cl* → SiCl2*", "times": "3/2", "rev-vdW-DF2": [0.0, 0.14, 11.1, 11.4, 11.6], "r²SCAN+rVV10": [-0.02, 0.21, 10.4, 10.8, 11.1], "optB88-vdW": [0.06, 0.17, 10.8, 11.2, 11.4], "RPBE": [0.08, 0.26, 9.9, 10.4, 10.7], "bonds_at_the_saddle": "Cl–Si 2.88 Å", "log10_prefactor": 12.7}, {"step": "SiCl2* → SiCl2(g)", "times": "3/2", "rev-vdW-DF2": [2.48, 2.48, -8.4, -4.0, -1.0], "r²SCAN+rVV10": [2.62, 2.62, -10.0, -5.3, -2.1], "optB88-vdW": [2.42, 2.42, -7.8, -3.5, -0.5], "RPBE": [1.47, 1.47, 2.3, 4.8, 6.5], "log10_prefactor": 17.7}]}, {"dose": "SiH3N(CH3)2", "sum": "1/5 Ti5Si4(s) + 7/2 SiH3N(CH3)2(g) → TiSi2(s) + 7/2 CH3NCH2(g) + 7 H2(g) + 23/10 Si*", "steps": [{"step": "SiH3N(CH3)2(g) → SiH3N(CH3)2*", "times": "7/2", "rev-vdW-DF2": [-1.65, 0.0, 5.0, 4.9, 4.9], "r²SCAN+rVV10": [-1.72, 0.0, 5.0, 4.9, 4.9], "optB88-vdW": [-1.6, 0.0, 5.0, 4.9, 4.9], "RPBE": [-0.42, 0.0, 2.9, 2.3, 2.0]}, {"step": "SiH3N(CH3)2* → SiH2N(CH3)2* + H*", "times": "7/2", "rev-vdW-DF2": [-0.24, 0.08, 13.0, 13.1, 13.1], "r²SCAN+rVV10": [-0.27, 0.11, 12.7, 12.8, 12.9], "optB88-vdW": [-0.2, 0.09, 12.9, 13.0, 13.1], "RPBE": [-0.18, 0.08, 13.0, 13.0, 13.1], "bonds_at_the_saddle": "Si–H 2.01 Å", "log10_prefactor": 13.8}, {"step": "SiH2N(CH3)2* → SiHN(CH3)2* + H*", "times": "7/2", "rev-vdW-DF2": [0.09, 0.29, 10.6, 11.1, 11.4], "r²SCAN+rVV10": [0.16, 0.34, 10.2, 10.7, 11.1], "optB88-vdW": [0.11, 0.34, 10.2, 10.7, 11.1], "RPBE": [0.14, 0.31, 10.5, 11.0, 11.3], "bonds_at_the_saddle": "Si–H 1.80 Å", "log10_prefactor": 13.7}, {"step": "SiHN(CH3)2* → SiN(CH3)2* + H*", "times": "7/2", "rev-vdW-DF2": [0.14, 0.51, 8.4, 9.2, 9.8], "r²SCAN+rVV10": [0.21, 0.61, 7.3, 8.3, 9.1], "optB88-vdW": [0.18, 0.56, 7.8, 8.8, 9.5], "RPBE": [0.26, 0.61, 7.3, 8.4, 9.1], "bonds_at_the_saddle": "Si–H 2.04 Å", "log10_prefactor": 13.7}, {"step": "SiN(CH3)2* → N(CH3)2* + Si*", "times": "7/2", "rev-vdW-DF2": [0.34, 0.83, 5.2, 6.7, 7.7], "r²SCAN+rVV10": [0.32, 0.96, 3.8, 5.5, 6.7], "optB88-vdW": [0.39, 0.84, 5.0, 6.5, 7.6], "RPBE": [0.3, 0.79, 5.6, 7.0, 8.0], "bonds_at_the_saddle": "N–Si 2.71 Å", "log10_prefactor": 13.9}, {"step": "N(CH3)2* → CH3NCH2* + H*", "times": "7/2", "rev-vdW-DF2": [0.1, 0.96, 4.1, 5.6, 6.7], "r²SCAN+rVV10": [0.16, 1.05, 3.1, 4.8, 6.0], "optB88-vdW": [0.2, 1.04, 3.2, 4.9, 6.1], "RPBE": [0.38, 1.08, 2.8, 4.5, 5.8], "bonds_at_the_saddle": "C–H 1.74 Å", "log10_prefactor": 14.1}, {"step": "CH3NCH2* → CH3NCH2(g)", "times": "7/2", "rev-vdW-DF2": [1.72, 1.72, 0.3, 3.3, 5.5], "r²SCAN+rVV10": [1.78, 1.78, -0.3, 2.9, 5.1], "optB88-vdW": [1.66, 1.66, 1.0, 3.9, 6.0], "RPBE": [0.65, 0.65, 11.7, 12.8, 13.1], "log10_prefactor": 18.5}, {"step": "1/6 Ti5Si4(s) + Si* → 5/6 TiSi2(s)", "times": "6/5", "reaction_energy_eV": {"rev-vdW-DF2": -0.4, "r²SCAN+rVV10": -0.43, "optB88-vdW": -0.32, "RPBE": -0.41}}, {"step": "2 H* → H2*", "times": "7", "rev-vdW-DF2": [0.11, 0.74, 6.3, 7.6, 8.5], "r²SCAN+rVV10": [0.14, 0.79, 5.8, 7.2, 8.2], "optB88-vdW": [0.07, 0.74, 6.3, 7.6, 8.6], "RPBE": [-0.01, 0.69, 6.8, 8.0, 8.9], "bonds_at_the_saddle": "H–H 1.36 Å", "log10_prefactor": 14.1}, {"step": "H2* → H2(g)", "times": "7", "rev-vdW-DF2": [0.38, 0.38, 11.3, 11.9, 12.2], "r²SCAN+rVV10": [0.42, 0.42, 10.9, 11.5, 12.0], "optB88-vdW": [0.36, 0.36, 11.6, 12.1, 12.4], "RPBE": [0.17, 0.17, 13.0, 13.1, 13.1], "log10_prefactor": 15.2}]}]}, "competing_reactions": {"fastest_steps_of_each_reactant_and_ligand": {"TiCpCl3*": [{"step": "TiCpCl3* → TiCpCl2* + Cl*", "values": "as above"}, {"step": "TiCpCl3* + SiH3* → TiCpCl2* + SiH3Cl*", "rev-vdW-DF2": [-0.3, 0.23, 9.9, 10.3, 10.6], "r²SCAN+rVV10": [-0.27, 0.25, 9.7, 10.1, 10.5], "optB88-vdW": [-0.18, 0.26, 9.6, 10.1, 10.4], "RPBE": [-0.24, 0.24, 9.9, 10.3, 10.6], "bonds_at_the_saddle": "Ti–Cl 3.62 Å, Cl–Si 2.77 Å", "log10_prefactor": 12.4}, {"step": "TiCpCl3* + Si* → TiCpCl2* + SiCl*", "note": "Its top is the highest of several saddles.", "rev-vdW-DF2": [-0.27, 0.59, 6.0, 7.1, 7.9], "r²SCAN+rVV10": [-0.18, 0.65, 5.4, 6.6, 7.5], "optB88-vdW": [-0.21, 0.63, 5.6, 6.8, 7.6], "RPBE": [-0.2, 0.55, 6.5, 7.5, 8.2], "bonds_at_the_saddle": "Ti–Cl 2.98 Å, Cl–Si 2.25 Å", "log10_prefactor": 12.3}, {"step": "TiCpCl3* → TiCpCl3(g)", "rev-vdW-DF2": [2.08, 2.08, -3.1, 0.6, 3.1], "r²SCAN+rVV10": [2.08, 2.08, -3.1, 0.5, 3.1], "optB88-vdW": [2.16, 2.16, -4.0, -0.1, 2.5], "RPBE": [0.28, 0.28, 13.0, 13.1, 13.1], "log10_prefactor": 18.9}], "SiH3N(CH3)2*": [{"step": "SiH3N(CH3)2* → SiH2N(CH3)2* + H*", "values": "as above"}, {"step": "SiH3N(CH3)2* → N(CH3)2* + SiH3*", "rev-vdW-DF2": [0.11, 0.58, 7.5, 8.5, 9.2], "r²SCAN+rVV10": [0.13, 0.63, 7.0, 8.1, 8.8], "optB88-vdW": [0.16, 0.56, 7.7, 8.6, 9.3], "RPBE": [0.12, 0.58, 7.5, 8.5, 9.2], "bonds_at_the_saddle": "N–Si 2.41 Å", "log10_prefactor": 13.6}, {"step": "SiH3N(CH3)2* → SiH3N(CH3)2(g)", "rev-vdW-DF2": [1.65, 1.65, 1.9, 4.8, 6.9], "r²SCAN+rVV10": [1.72, 1.72, 1.2, 4.2, 6.3], "optB88-vdW": [1.6, 1.6, 2.5, 5.3, 7.2], "RPBE": [0.42, 0.42, 13.0, 13.1, 13.1], "log10_prefactor": 19.3}], "(Cp)*": [{"step": "(Cp)* → cyclo[CCHCHCHCH]* + H*", "rev-vdW-DF2": [-0.05, 1.41, -0.4, 1.9, 3.5], "r²SCAN+rVV10": [-0.07, 1.51, -1.5, 1.0, 2.7], "optB88-vdW": [0.05, 1.56, -2.0, 0.5, 2.4], "RPBE": [0.29, 1.73, -3.8, -0.9, 1.1], "bonds_at_the_saddle": "C–H 1.61 Å", "log10_prefactor": 14.3}]}, "the_precursor_alone": {"about": "One dose and purge of the precursor on the clean face at 400 °C, in rev-vdW-DF2's simulation.", "gases_given_off_less_taken_up_per_nm2": {"TiCpCl3(g)": -3.3, "TiCl4(g)": 2.5, "H2(g)": 2.3, "C2H2(g)": 0.13, "HCl(g)": 0.028}, "left_on_each_nm2": {"CHCHCHC*": 3.2, "CHCHC*": 0.77, "C2*": 0.32, "Si*": 0.13, "Ti(cyclo[CCHCHCHCH])*": 0.11}, "one_of_its_routes": "TiSi(s) + TiCpCl3(g) → 1/4 Ti5Si4(s) + 3/4 TiCl4(g) + CHCHCHC* + 1/3 CHCHC* + 2/3 H2(g)", "steps": [{"step": "TiCpCl3(g) → TiCpCl3*", "values": "as above"}, {"step": "TiCpCl3* → TiCpCl2* + Cl*", "times": "1/4", "values": "as above"}, {"step": "TiCpCl3* → Ti(cyclo[CCHCHCHCH])Cl3* + H*", "times": "3/4", "rev-vdW-DF2": [-0.32, 1.13, 2.3, 4.2, 5.5], "r²SCAN+rVV10": [-0.22, 1.12, 2.5, 4.3, 5.6], "optB88-vdW": [-0.17, 1.18, 1.8, 3.7, 5.1], "RPBE": [0.26, 1.19, 1.7, 3.6, 5.0], "bonds_at_the_saddle": "C–H 1.63 Å", "log10_prefactor": 14.1}, {"step": "Ti(cyclo[CCHCHCHCH])Cl3* → TiCl3* + cyclo[CCHCHCHCH]*", "times": "3/4", "rev-vdW-DF2": [-0.08, 0.18, 10.9, 11.3, 11.5], "r²SCAN+rVV10": [-0.13, 0.18, 11.0, 11.4, 11.6], "optB88-vdW": [-0.07, 0.15, 11.3, 11.6, 11.8], "RPBE": [-0.3, 0.02, 12.7, 12.7, 12.8], "bonds_at_the_saddle": "Ti–C 3.80 Å", "log10_prefactor": 12.9}, {"step": "TiCpCl2* → TiCpCl* + Cl*", "times": "1/4", "values": "as above"}, {"step": "TiCpCl* → Ti(Cp)* + Cl*", "times": "1/4", "values": "as above"}, {"step": "Ti(Cp)* → Ti(cyclo[CCHCHCHCH])* + H*", "times": "1/4", "values": "as above"}, {"step": "Ti(cyclo[CCHCHCHCH])* → Ti* + cyclo[CCHCHCHCH]*", "times": "1/4", "values": "as above"}, {"step": "cyclo[CCHCHCHCH]* → CHCHCHCHC*", "values": "as above"}, {"step": "CHCHCHCHC* → CHCHCHC* + CH*", "values": "as above"}, {"step": "TiCl3* + Cl* → TiCl4*", "times": "3/4", "rev-vdW-DF2": [0.14, 0.43, 7.5, 8.3, 8.9], "r²SCAN+rVV10": [0.16, 0.44, 7.4, 8.2, 8.8], "optB88-vdW": [0.16, 0.42, 7.6, 8.4, 8.9], "RPBE": [0.27, 0.58, 5.9, 7.0, 7.7], "bonds_at_the_saddle": "Ti–Cl 2.88 Å", "log10_prefactor": 12.1}, {"step": "TiCl4* → TiCl4(g)", "times": "3/4", "rev-vdW-DF2": [2.41, 2.41, -7.5, -3.2, -0.2], "r²SCAN+rVV10": [2.46, 2.46, -8.0, -3.6, -0.6], "optB88-vdW": [2.43, 2.43, -7.7, -3.4, -0.4], "RPBE": [0.79, 0.79, 9.8, 11.0, 11.9], "log10_prefactor": 18.0}, {"step": "CH* → C* + H*", "times": "1/3", "rev-vdW-DF2": [0.73, 1.45, -1.3, 1.2, 3.0], "r²SCAN+rVV10": [0.9, 1.58, -2.7, 0.0, 2.0], "optB88-vdW": [0.7, 1.51, -1.9, 0.7, 2.6], "RPBE": [0.94, 1.52, -2.1, 0.6, 2.4], "bonds_at_the_saddle": "C–H 1.68 Å", "log10_prefactor": 14.0}, {"step": "CH* + C* → CHC*", "times": "1/3", "values": "as above"}, {"step": "CHC* + CH* → CHCHC*", "times": "1/3", "rev-vdW-DF2": [-0.64, 0.76, 4.7, 6.1, 7.1], "r²SCAN+rVV10": [-0.58, 0.85, 3.7, 5.3, 6.4], "optB88-vdW": [-0.61, 0.78, 4.5, 6.0, 7.0], "RPBE": [-0.66, 0.73, 5.1, 6.4, 7.4], "bonds_at_the_saddle": "C–C 2.10 Å", "log10_prefactor": 12.8}, {"step": "2 H* → H2*", "times": "2/3", "values": "as above"}, {"step": "H2* → H2(g)", "times": "2/3", "values": "as above"}, {"step": "Ti* → Ti(s)", "times": "1/4", "values": "as above"}, {"step": "5 TiSi(s) → Ti5Si4(s) + Si*", "times": "1/5", "reaction_energy_eV": {"rev-vdW-DF2": 0.77, "r²SCAN+rVV10": 0.93, "optB88-vdW": 0.72, "RPBE": 0.78}}, {"step": "1/2 Ti(s) + Si* → 1/2 TiSi2(s)", "times": "1/2", "values": "as above"}, {"step": "5/6 TiSi2(s) → 1/6 Ti5Si4(s) + Si*", "times": "3/10", "values": "as above"}]}, "by_thermodynamics": {"about": "Each reactant's most favourable overall reaction by itself or with the film, whatever its rate, among the calculated solids and this network's gases, by rev-vdW-DF2's free energy at 300 °C.", "TiCpCl3": {"reaction": "19/2 TiSi(s) + TiCpCl3(g) → 19/4 TiSi2(s) + 5 TiC(s) + 3/4 TiCl4(g) + 5/2 H2(g)", "electronic energy, and free energy at 200, 300 and 400 °C with each gas at 1 bar, in eV": {"rev-vdW-DF2": [-2.34, -4.24, -4.49, -4.74], "r²SCAN+rVV10": [-2.04, -3.94, -4.19, -4.45], "optB88-vdW": [-2.19, -4.09, -4.34, -4.6], "RPBE": [-0.49, -2.38, -2.64, -2.89]}, "agreement": "The functionals agree on the sign at 300 °C, where they differ by up to 1.85 eV, or 47% of its mean size."}, "SiH3N(CH3)2": {"reaction": "7 TiSi(s) + SiH3N(CH3)2(g) → 4 TiSi2(s) + 2 TiC(s) + TiN(s) + 9/2 H2(g)", "electronic energy, and free energy at 200, 300 and 400 °C with each gas at 1 bar, in eV": {"rev-vdW-DF2": [-2.38, -4.92, -5.29, -5.67], "r²SCAN+rVV10": [-2.02, -4.55, -4.92, -5.3], "optB88-vdW": [-2.13, -4.67, -5.04, -5.42], "RPBE": [-0.84, -3.38, -3.75, -4.13]}, "agreement": "The functionals agree on the sign at 300 °C, where they differ by up to 1.54 eV, or 32% of its mean size."}}, "decomposition_in_the_gas": {"method": "Single points in Gaussian bases in our DFT code, on PBE0-D3(BJ) structures, for the single steps that a search with the learned potential OrbMol-v2 found likeliest. Saddles have transition-state theory's rates, and bonds that break without one a ceiling, from rejoining at every collision. The rates are for 10 Pa of the vapour in 100 Pa of N2, and are forward ones alone, so less is lost where the products rejoin. Surfaces, chains and routes of several steps aren't counted, and can be far faster. Against 5 measured rates of silanes' and aluminium alkyls' eliminations at high pressure, the rates were off by a mean factor of 18.1 in ωB97M-V, 19.8 in PBE0-D3(BJ) and 86.0 in r²SCAN-D4. As free-energy barriers, in ωB97M-V, 8 differences between them of over 0.2 eV (0.68 on average) were 29% off, and 100% had the right sign. So ωB97M-V missed our pass mark (tenfold, with differences under 50% off and 85% right in sign). No transition metal's rate was checked, nor the slowing at low pressure. These rates aren't in the simulation.", "TiCpCl3": {"fastest_at_400_°C": "TiCpCl3 → TiCl3 + Cp", "doubts": ["Some of these results are doubtful; see the notes after them."], "log10 of a ceiling on the calculated channels' forward rate per second at 200, 300 and 400 °C": {"ωB97M-V": [-12.3, -6.8, -3.0], "PBE0-D3(BJ)": [-13.6, -7.9, -3.9], "r²SCAN-D4": [-15.0, -9.1, -4.9], "ωB97M(2)": [-17.0, -10.7, -6.3], "CCSD(T)": [-16.8, -10.5, -6.1]}, "notes_on_the_results": {"doubts": ["ωB97M-V's energy of TiCpCl3 → TiCl3 + Cp is 40 kJ/mol below CCSD(T)'s 346 (both electronic), so the main value is unsure."]}}, "SiH3N(CH3)2": {"fastest_at_400_°C": "SiH3N(CH3)2 → SiHN(CH3)2 + H2", "log10 of the calculated channels' forward rate per second at 200, 300 and 400 °C": {"ωB97M-V": [-14.8, -9.8, -6.3], "PBE0-D3(BJ)": [-13.4, -8.7, -5.3], "r²SCAN-D4": [-12.9, -8.3, -4.9], "ωB97M(2)": [-15.8, -10.6, -7.0], "CCSD(T)": [-15.0, -10.0, -6.5]}}}}, "simulated_growth": {"about": "Simulated every 25 °C. Growth is the metal's atoms a nm² in the last cycle, and counts from 0.15. It's unlimited, as in chemical vapour deposition, if it's over 30 or if a dose of the precursor by itself still deposits over a quarter as much after 200 to 1,900 s of it, on the shared steps, which lack any traps or routes that this cycle's add. That deposit may then still be changing, by tenfold or more. What one reactant deposits otherwise is named at about that share, and etching is a net loss of the metal. Such rates assume an endless supply of gas. Self-limited growth needn't be saturated, since the cycle may clear the residues that stop a reactant by itself. A window is where growth is self-limited, the metal's share of the deposit is within 9 at.% of the film's, the precursor doesn't go on depositing with its residues, and no foreign solid is named. One is named only if it's favoured at the end of every dose (in unlimited growth, of the precursor's), among the elements and the incomplete set of compounds, nearly all binary, that were calculated. The face also has to hold over one atom a nm² of each of its foreign elements, even if only in whole ligands, so a solid may be favoured within a window too. Of several, the one that gains most for each of its atoms is named, though another may be more stable. All four functionals put every checked deposition from a halide, a carbonyl or RuO4 too far uphill, by about half of its enthalpy's mean size, so a lack of growth, or etching, may be false even where they agree.", "doubt": "The precursor's carbon has no sink in the model's main runs, so any that stays shuts the face, and limits the growth by assumption. A lack of deposition by the precursor alone, or a window's upper end, is therefore no sign that it's stable. In the other limit, if its carbon can also become graphite with no barrier, which may be too easy, the precursor alone first goes on depositing at 350 °C in rev-vdW-DF2. Only bare C atoms and chains become graphite, so any other fragments can jam the face, and delay that by over 100 K. ", "rev-vdW-DF2": {"outcomes": {"50 to 75 °C": "no growth of TiSi, with solid Si3N4 favoured", "100 to 125 °C": "no growth of TiSi, with solid C favoured", "150 to 250 °C": "no growth of TiSi, with solid SiC favoured", "275 to 550 °C": "no growth of TiSi, with solid C favoured", "575 to 650 °C": "self-limited growth, off the film's composition, with solid C favoured"}, "°C": [100, 150, 200, 250, 300, 350, 400], "Ti in a cycle": [0, 0, 0, 0, 0, 0, 0.014], "Si in a cycle": [0, 0, 0, 0.0055, 0, 0.006, 0.028], "Ti from the precursor alone, with no sink for its carbon": [0, 0, 0, 0, 0, 0, 0], "Ti from the precursor alone, if its residues can form solids, and its carbon graphite, with no barrier": [0, 0, 0, 0, 0.037, 0.47, 1.5], "C left in broken ligands by its first dose": [0, 0.08, 1.9, 6.8, 8.7, 14, 16], "at_400_°C_where_the_cycles_give_no_growth": {"left_on_each_nm2": {"Si*": 14, "C2*": 3.7, "CHCHCHC*": 0.27, "CHCHC*": 0.2}}}, "r²SCAN+rVV10": {"outcomes": {"50 to 75 °C": "no growth of TiSi, with solid SiC favoured", "100 °C": "no growth of TiSi, with solid Si3N4 favoured", "125 to 625 °C": "no growth of TiSi, with solid SiC favoured", "650 °C": "self-limited growth, off the film's composition, with solid SiC favoured"}, "°C": [100, 150, 200, 250, 300, 350, 400], "Ti in a cycle": [0, 0, 0, 0, 0, 0, 0], "Si in a cycle": [0, 0, 0, 0, 0, 0, 0], "Ti from the precursor alone, with no sink for its carbon": [0, 0, 0, 0, 0.0075, 0, 0], "Ti from the precursor alone, if its residues can form solids, and its carbon graphite, with no barrier": [0, 0, 0, 0, 0, 0.081, 0.84], "C left in broken ligands by its first dose": [0.054, 0.37, 3.9, 6.7, 7.2, 9.2, 14], "at_400_°C_where_the_cycles_give_no_growth": {"left_on_each_nm2": {"Si*": 14, "C2*": 3.0, "CHCHCHC*": 0.88, "CHCHC*": 0.35}, "most_limiting_step": "C2H2* → C2H2(g), in the dose and purge of SiH3N(CH3)2. Its barrier on the bare face is 2.73 eV. Made ten times faster both ways, it raises the growth a few cycles later from 0.0023 to 0.0045, the most of 26 tried that pile up no residue. Over the last 20 of 200 more cycles the mean growth is 0.005 with that haste, and 0.0024 without."}}, "optB88-vdW": {"outcomes": {"50 to 275 °C": "no growth of TiSi, with solid SiC favoured", "300 to 425 °C": "no growth of TiSi, with solid C favoured", "450 to 500 °C": "no growth of TiSi, with solid SiC favoured", "525 to 650 °C": "self-limited growth, off the film's composition, with solid SiC favoured"}, "°C": [100, 150, 200, 250, 300, 350, 400], "Ti in a cycle": [0, 0, 0, 0, 0, 0, 0.012], "Si in a cycle": [0, 0, 0, 0, 0, 0.0097, 0.025], "Ti from the precursor alone, with no sink for its carbon": [0, 0, 0, 0, 0.023, 0, 0.0075], "Ti from the precursor alone, if its residues can form solids, and its carbon graphite, with no barrier": [0, 0, 0, 0, 0.023, 0.29, 1.5], "still_changing_in_the_last_cycle": "275 °C", "C left in broken ligands by its first dose": [0, 0.12, 2.3, 6.8, 7.7, 11, 15], "at_400_°C_where_the_cycles_give_no_growth": {"left_on_each_nm2": {"Si*": 14, "C2*": 4.0, "CHCHC*": 0.091, "CHCHCHC*": 0.083}, "most_limiting_step": "SiCl2* → SiCl2(g), in the dose and purge of TiCpCl3. Its barrier on the bare face is 2.42 eV. Made ten times faster both ways, it raises the growth a few cycles later from 0.012 to 0.018, the most of 29 tried that pile up no residue. Over the last 20 of 200 more cycles the mean growth is 0.018 with that haste, and 0.012 without."}}, "RPBE": {"outcomes": {"50 to 75 °C": "no growth of TiSi", "100 to 225 °C": "no growth of TiSi, with solid SiC favoured", "250 to 300 °C": "no growth of TiSi, with solid C favoured", "325 to 500 °C": "no growth of TiSi", "525 to 650 °C": "self-limited growth, off the film's composition"}, "°C": [100, 150, 200, 250, 300, 350, 400], "Ti in a cycle": [0, 0, 0, 0, 0.0051, 0.014, 0.025], "Si in a cycle": [0, 0, 0, 0, 0.01, 0.029, 0.049], "Ti from the precursor alone, with no sink for its carbon": [0, 0, 0, 0, 0, 0.014, 0.0083], "Ti from the precursor alone, if its residues can form solids, and its carbon graphite, with no barrier": [0, 0, 0, 0, 0, 0.018, 0.024], "C left in broken ligands by its first dose": [0, 0, 0, 0.02, 0.17, 0.34, 0.42], "at_400_°C_where_the_cycles_give_no_growth": {"left_on_each_nm2": {"Si*": 14, "C2*": 0.16}, "most_limiting_step": "TiCl3* + Cl* → TiCl4*, in the dose and purge of TiCpCl3. Its barrier on the bare face is 0.58 eV. Made ten times faster both ways, it raises the growth a few cycles later from 0.025 to 0.079, the most of 31 tried that pile up no residue. Over the last 20 of 200 more cycles the mean growth is 0.079 with that haste, and 0.025 without."}}, "rev-vdW-DF2, if every adsorbate crowds every other": {"50 °C": "no growth of TiSi, with solid SiC favoured", "75 to 150 °C": "no growth of TiSi", "175 to 275 °C": "no growth of TiSi, with solid SiC favoured", "300 to 375 °C": "no growth of TiSi, with solid C favoured", "400 to 550 °C": "no growth of TiSi", "575 to 650 °C": "no growth of TiSi; the precursor by itself deposits more if its residues can form TiC"}, "rev-vdW-DF2, if a metal atom can join or leave the film with one halogen, as at a kink": {"50 to 75 °C": "no growth of TiSi, with solid Si3N4 favoured", "100 to 125 °C": "no growth of TiSi, with solid C favoured", "150 to 250 °C": "no growth of TiSi, with solid SiC favoured", "275 to 550 °C": "no growth of TiSi, with solid C favoured", "575 to 650 °C": "self-limited growth, off the film's composition, with solid C favoured"}}, "one_simulated_cycle": {"about": "Cycle 5 of rev-vdW-DF2's simulation at 575 °C, on each nm². Only the largest amounts are given.", "doses": [{"dose": "TiCpCl3", "gases_given_off_less_taken_up": {"C2H2(g)": 0.46, "SiCl2(g)": 0.26, "TiCpCl3(g)": -0.2, "H2(g)": 0.037, "TiCl4(g)": 0.016}, "left_after_its_purge": {"Si*": 14, "C2*": 4.2}, "change_in_solids": {"TiSi2(s)": -0.32, "TiSi(s)": 0.31, "Ti5Si4(s)": 0.039}}, {"dose": "SiH3N(CH3)2", "gases_given_off_less_taken_up": {"H2(g)": 1.4, "SiH3N(CH3)2(g)": -0.62, "CH3NCH2(g)": 0.45, "HCN(g)": 0.14, "C2H2(g)": 0.11, "HN(CH3)2(g)": 0.035}, "left_after_its_purge": {"Si*": 14, "C2*": 4.1}, "change_in_solids": {"TiSi2(s)": 0.5, "TiSi(s)": -0.31, "Ti5Si4(s)": -0.039}}]}, "simulated_window_up_to_400_°C": {"rev-vdW-DF2": "none", "r²SCAN+rVV10": "none", "optB88-vdW": "none", "RPBE": "none", "agreement": "No functional has one.", "rev-vdW-DF2, if every adsorbate crowds every other": "none", "rev-vdW-DF2, if a metal atom can join or leave the film with one halogen, as at a kink": "none"}}